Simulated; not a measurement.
{"material": "amorphous HfO₂", "defect": "N in place of O", "method": "These results are calculated by density functional theory, in the hybrid HSE06 unless a key names another functional. The film is modelled by 6 periodic cells, with no surface, which were chosen from 12 for a low energy and a wide gap. First the learned potential PET-MAD-S 1.6 quenched them from the melt at about 70 K/ps, with springs to keep hot anions from pairing. r²SCAN then aged each by keeping whichever of over 100 local disturbances lowered it, and r²SCAN+rVV10 relaxed it to zero stress. Plain r²SCAN then relaxed its atoms once more. Each site is a random O atom of a cell. The film only relaxes about the defect, and isn't melted or annealed with it, so an impurity that was there during growth may be bonded otherwise. Our plane-wave PAW DFT code relaxed each charge at fixed volume and spin, first in r²SCAN (500 eV) from distorted starts and from the neighbouring charges' structures, and then in HSE06 (450 eV) from the best of those, at Γ. Spin–orbit coupling and zero-point motion are left out. Charged cells have Kumagai and Oba's correction, and vertical levels that of Gake et al., both in our own code, with the film's dielectric constants from perturbation theory in r²SCAN, at Γ in one to three of its cells.", "known_error": "In our tests, mostly on vacancies, H and main-group guests in oxides and nitrides, a site's thermodynamic level in HSE06 moved by 0.05 eV in VASP at the same structures (root mean square), by 0.2 in a cell four times as large, and by 0.2 with 60% more starts, which moved a mean of six sites by 0.1. Most hardly moved, and a few by 1 eV or more. Those starts moved HSE06's vertical levels by 0.4 eV, and formation energies in both HSE06 and r²SCAN by 0.2, apart from two sites in Si₃N₄. Where we compared them, HSE06's gaps of such cells lay from about 1.5 eV under measured ones (SiO₂ and AlN) to about 1 over (Nb₂O₅), so whether a level near an edge is in a real film's gap isn't settled.", "check_against_measurements": "In HSE06, eleven vertical levels in amorphous oxides were 0.9 eV from measured absorption, photoemission and detrapping energies (root mean square), which misses our bar of 0.6, though an absorption also has the attraction that these leave out. The error in a change was 1.2 eV, against 2.1 for predicting none. HSE06's thermodynamic levels in two silicate glasses failed against redox potentials in melts: under 80% of pairs were in order, and changes were worse than predicting none. A melt compensates each charge and these cells don't, and the errors follow the defect's charge, by about 1 eV for each unit.", "definitions": "A level is the Fermi level at which two relaxed charges are equal in energy, whatever barrier lies between them. A vertical level keeps the atoms of its first charge, and has no attraction between electron and hole. Each method's edges are its own highest filled and lowest empty levels of the same cell with nothing added. They can be tail states, and they and the film's own traps can lie on the miscoordinated atoms that a fast quench leaves. U is the level at which a charge gains an electron less that at which it loses one. It is given only at sites where every carrier is on or beside the defect, so its mean needn't be the difference of the mean levels. A carrier counts as spread if under about half of it lies in a sphere of 15 atoms' volume. So small a cell can't hold a shallow, hydrogen-like state. A state with no unpaired electron is spin-restricted. Each method has its own state of each charge, which is the lowest that it found, except that one with a spread carrier has to be 0.7 eV lower to count, and one with a carrier trapped elsewhere 0.5 eV. Charges that weren't tried can be lower, as the film itself can trap further carriers. A bond is any contact within 0.45 Å of the covalent radii's sum that no third atom bridges at over 80°. Formation energies have the Fermi level at the method's own valence edge, and exchange atoms with N₂ molecules and O₂ molecules. They leave out what the glass itself gained, where undoing the defect shows a gain. An atom's spin or share is that in its Voronoi cell.", "charges_tried": ["+1", "0", "−1"], "site": "3 of 6", "place_angstrom": [6.48, 3.09, 1.97], "bonds_of_the_O_that_was_there_in_r2scan": "Hf at 1.96, Hf at 2.07, Hf at 2.19 Å", "the_host_cells_atoms_by_number_of_bonds_in_r2scan": {"Hf": {"5": 1, "6": 13, "7": 21, "8": 1}, "O": {"2": 1, "3": 49, "4": 21, "5": 1}}, "structure_before_relaxing_made_from_the_r2scan_host": {"lattice_angstrom": [[10.938, -0.028, -0.03], [-0.025, 11.198, -0.152], [-0.032, -0.155, 10.97]], "positions_angstrom": {"Hf1": [6.68, 6.66, 3.52], "Hf2": [5.98, 1.16, 1.39], "Hf3": [10.53, 9.28, 6.73], "Hf4": [8.79, 0.35, 9.76], "Hf5": [5.12, 8.15, 1.07], "Hf6": [5.06, 5.29, 9.14], "Hf7": [2.03, 9.23, 1.51], "Hf8": [10.78, 1.2, 7.3], "Hf9": [0.88, 11.02, 4.26], "Hf10": [2.1, 4.07, 8.31], "Hf11": [7.64, 8.37, 9.2], "Hf12": [6.44, 10.15, 6.79], "Hf13": [2.28, 2.23, 1.56], "Hf14": [10.41, 8.07, 0.11], "Hf15": [1.04, 5.84, 5.53], "Hf16": [5.57, 2.1, 8.78], "Hf17": [10.15, 6.3, 8.27], "Hf18": [4.31, 5.18, 5.21], "Hf19": [4.87, 4.41, 1.29], "Hf20": [6.79, 6.37, 6.71], "Hf21": [10.22, 4.42, 2.96], "Hf22": [9.7, 7.99, 3.35], "Hf23": [2.2, 5.89, 10.92], "Hf24": [1.15, -0.02, 10.28], "Hf25": [4.48, 10.11, 9.85], "Hf26": [7.17, 3.62, 3.73], "Hf27": [3.73, 8.35, 4.34], "Hf28": [1.99, 2.65, 5.27], "Hf29": [8.8, 1.16, 4.87], "Hf30": [8.14, 5.59, 0.51], "Hf31": [3.17, 10.43, 6.83], "Hf32": [6.45, 10.24, 3.34], "Hf33": [9.12, 10.87, 1.59], "Hf34": [5.0, 1.33, 5.14], "Hf35": [8.44, 3.49, 8.12], "Hf36": [10.64, 3.07, 10.77], "O37": [4.13, 3.11, 4.81], "O38": [10.12, 0.3, 3.44], "O39": [2.72, 10.81, 8.86], "O40": [5.93, 8.7, 10.24], "O41": [3.45, 8.84, 10.97], "O42": [2.77, 8.72, 6.07], "O43": [6.44, 3.84, 8.11], "O44": [6.55, 6.6, 8.76], "O45": [6.88, 2.2, 5.1], "O46": [9.47, 10.98, 6.2], "O47": [2.85, 4.48, 1.15], "O48": [9.28, 4.02, 1.08], "O49": [10.67, 6.25, 3.95], "O50": [9.57, 6.83, 1.56], "O51": [7.49, 10.39, 8.51], "O52": [5.23, 0.78, 10.31], "O53": [7.72, 0.53, 11.42], "O54": [2.3, 9.81, 3.5], "O55": [0.19, 7.32, 6.65], "O56": [2.79, 6.46, 4.64], "O57": [10.61, 10.83, 8.56], "O58": [3.47, 7.97, 2.3], "O59": [5.57, 10.28, 1.34], "O60": [8.95, 9.64, -0.3], "O61": [5.37, 0.91, 7.2], "O62": [8.14, 7.46, 4.57], "O63": [7.1, 8.33, 7.02], "O64": [10.7, 9.17, 4.68], "O65": [1.09, 4.36, 10.06], "O66": [9.1, 3.02, 3.86], "O67": [0.47, 6.8, 9.77], "O68": [8.19, 9.33, 2.62], "O69": [4.89, 10.07, 5.2], "O70": [5.29, 7.09, 5.11], "O71": [1.27, 7.32, 1.15], "O72": [0.41, 4.92, 7.39], "O73": [1.51, 1.97, 10.61], "O74": [8.54, 5.43, 7.22], "O75": [4.37, 6.29, 0.14], "O76": [7.69, 0.67, 2.88], "O77": [10.01, 2.09, 9.04], "O78": [4.01, 3.38, 8.98], "O79": [9.32, 4.5, 9.63], "O80": [0.77, 4.07, 4.46], "O81": [5.13, 5.16, 3.13], "O82": [9.46, 8.28, 8.15], "O83": [4.26, 2.41, 1.27], "O84": [7.54, 1.86, 9.11], "O85": [6.68, 6.8, 1.4], "O86": [0.9, 9.48, -0.3], "O87": [7.26, 10.9, 5.1], "O88": [6.61, 5.03, 5.09], "O89": [9.15, 2.34, 6.62], "O90": [2.61, 4.49, 6.27], "O91": [5.66, 8.41, 3.12], "O92": [1.95, 1.58, 3.46], "O93": [3.05, 0.81, 5.67], "O94": [2.23, 11.33, 0.97], "O95": [5.2, 0.71, 3.31], "O96": [0.23, 1.56, 5.35], "O97": [3.02, 5.78, 8.99], "O98": [1.09, 10.68, 6.47], "O99": [4.92, 5.58, 7.08], "O100": [10.31, 0.84, 0.31], "O101": [0.56, 3.38, 1.78], "O102": [10.72, 9.29, 1.93], "O103": [6.3, 4.62, -0.23], "O104": [8.11, 5.24, 2.87], "O105": [4.79, 9.66, 7.92], "O106": [8.74, 6.89, 10.13], "O107": [1.59, 2.31, 7.4], "N108": [6.48, 3.09, 1.97]}}, "gap_in_hse06_ev": 5.76, "gap_in_r2scan_ev": 4.62, "levels": [{"charges": "+1/0", "above_valence_edge_in_hse06_ev": 2.04, "below_conduction_edge_in_hse06_ev": 3.71, "above_valence_edge_in_r2scan_ev": 1.06}, {"charges": "0/−1", "above_valence_edge_in_hse06_ev": 2.08, "below_conduction_edge_in_hse06_ev": 3.68, "above_valence_edge_in_r2scan_ev": 1.33}], "vertical_levels": [{"from_charge": "0", "to_charge": "+1", "above_valence_edge_in_hse06_ev": -0.01, "below_conduction_edge_in_hse06_ev": 5.77, "notes_on_hse06": ["Here it lies within the valence band."]}, {"from_charge": "0", "to_charge": "−1", "above_valence_edge_in_hse06_ev": 3.32, "below_conduction_edge_in_hse06_ev": 2.44}, {"from_charge": "−1", "to_charge": "0", "above_valence_edge_in_hse06_ev": 0.89, "below_conduction_edge_in_hse06_ev": 4.86}], "u_by_charge_in_hse06_ev": {"0": 0.03}, "states_in_hse06": [{"charge": "+1", "unpaired_electrons": 0, "carriers": "on or beside the defect", "lowest_of_the_charges_tried_at_fermi_levels": "below 2.04 eV", "formation_energy_in_hse06_ev": 3.46, "formation_energy_in_r2scan_ev": 4.35, "correction_included_in_hse06_ev": 0.1, "bonds_of_the_added_N": "O at 1.48, Hf at 2.08, Hf at 2.11, Hf at 2.20 Å", "new_bonds_between_anions": ["O83–N108 at 1.48 Å"], "other_minima": [{"uncorrected_energy_over_this_in_hse06_ev": 0.9, "unpaired_electrons": 2}], "unpaired_electrons_tried_in_either_method": [0, 2], "starts": {"HSE06": 2, "r²SCAN": 11}, "largest_force_ev_per_angstrom": 0.021, "relaxed_positions_of_atoms_that_moved_over_0.15_angstrom": {"Hf2": [6.08, 1.0, 1.37], "Hf19": [4.89, 4.75, 1.28], "O81": [5.0, 5.31, 3.18], "O83": [4.6, 2.63, 1.61], "O85": [6.53, 6.68, 1.4], "O104": [7.98, 5.15, 2.79], "N108": [5.97, 2.99, 2.06]}}, {"charge": "0", "unpaired_electrons": 1, "carriers": "on or beside the defect", "lowest_of_the_charges_tried_at_fermi_levels": "above 2.04 eV and below 2.08 eV", "formation_energy_in_hse06_ev": 5.5, "formation_energy_in_r2scan_ev": 5.41, "bonds_of_the_added_N": "Hf at 2.05, Hf at 2.12, Hf at 2.20 Å", "atoms_with_most_spin": [{"atom": "N108", "spin": 0.8}], "unpaired_electrons_tried_in_either_method": [1], "starts": {"HSE06": 1, "r²SCAN": 14}, "largest_force_ev_per_angstrom": 0.031}, {"charge": "−1", "unpaired_electrons": 0, "lowest_of_the_charges_tried_at_fermi_levels": "above 2.08 eV", "formation_energy_in_hse06_ev": 7.58, "formation_energy_in_r2scan_ev": 6.74, "correction_included_in_hse06_ev": 0.09, "bonds_of_the_added_N": "Hf at 1.96, Hf at 2.02, Hf at 2.11 Å", "unpaired_electrons_tried_in_either_method": [0], "starts": {"HSE06": 1, "r²SCAN": 8}, "largest_force_ev_per_angstrom": 0.008}]}